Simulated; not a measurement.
{"formula": "RbVI3", "space_group": "P6_3cm", "property": "magnetic ordering temperature, exchange couplings and magnons", "method": {"name": "r²SCAN+U+rVV10 (U = 1 eV on V) fit to collinear orders' energies, with a classical Monte Carlo", "program": "The DFT code and UppASD 6.0.2", "known_error": "On oxides and fluorides with a U it was mostly too low, and came within a quarter of the measured ordering temperature for 7 of 9 in our first test but only 1 of 11 in a second, where it gave 0.1 to 2 times the measured one, and it was far too high for a ferromagnetic iodide."}, "notes": ["These values belong to the calculated collinear order, which may well not be the real one, and another order would have others.", "The couplings are from the energies of collinear orders, with the relaxed crystal held. 11 runs were made, in cells of up to 60 atoms. The k-meshes have 8 to 16 points. The order's distortion, which is averaged out of the structure, is left out of these runs too. It lowers the calculated order, so the model can understate that order's stability and its ordering temperature.", "The Curie–Weiss temperature is much rougher than an ordering temperature, and can have the wrong sign where couplings compete.", "A coupling's neighbours are the number of such pairs that an atom of its first site has, on average.", "With the same couplings, quantum spins S would have mean-field and Curie–Weiss temperatures (S + 1)/S times as large as these classical ones.", "With a U the couplings and magnons may still be too strong. Classical spins order too low, which can hide that in the temperature.", "An element's sites are numbered as they come in the structure.", "The values leave out spin–orbit coupling.", "The remaining notes are on the crystal's structure and ground state.", "In our tests on five chlorides and bromides, the gap in r²SCAN with a U was up to 1.5 eV too narrow.", "r²SCAN+U+rVV10 can choose the wrong magnetic order, or give one to a crystal that really has none."], "caution": "Some of these results are doubtful; see the notes after them.", "structure": {"cell": {"a": 13.767, "c": 6.86}, "sites": [["Rb", "6c", 0.3374, 0, 0], ["V", "2a", 0, 0, 0.1623], ["V", "4b", "1/3", "2/3", 0.3033], ["I", "6c", 0.166, 0, 0.411], ["I", "12d", 0.1683, 0.4995, 0.5541]], "relaxed_in": "r²SCAN+U+rVV10 (U = 1 eV on V)", "starting_structure": "a measured one from the Crystallography Open Database"}, "values": {"neel_temperature_K": null, "mean_field_temperature_K": 220, "curie_weiss_temperature_K": -226, "model_keeps_the_order": true, "magnon_bandwidth_meV": null, "mean_spins_with_what_they_induce_μB": {"V1": 3.0, "V2": 3.0}, "chief_couplings": [{"pair": "V1–V1", "distance_Å": 3.43, "neighbours": 2, "spins": "opposed", "J_meV": -28.3}, {"pair": "V1–V1", "distance_Å": 6.86, "neighbours": 2, "spins": "parallel", "J_meV": -0.27}, {"pair": "V2–V2", "distance_Å": 3.43, "neighbours": 2, "spins": "opposed", "J_meV": -28.3}, {"pair": "V2–V2", "distance_Å": 6.86, "neighbours": 2, "spins": "parallel", "J_meV": -0.4}, {"pair": "V2–V2", "distance_Å": 7.95, "neighbours": 3, "spins": "opposed", "J_meV": -0.34}, {"pair": "V1–V2", "distance_Å": 8.01, "neighbours": 6, "spins": "half opposed", "J_meV": -0.12}]}, "measured": ["The measured magnetic order is antiferromagnetic, by neutron scattering, at low temperature (quoted by Collins and Petrenko, arXiv:cond-mat/9706153, 1997).", "The measured Néel temperature is 25 K, by neutron scattering (quoted by Collins and Petrenko, arXiv:cond-mat/9706153, 1997).", "A real order can be non-collinear, or repeat over a longer distance than any of the few arrangements that are calculated."], "ground_state": {"method": "r²SCAN+U+rVV10", "program": "dft", "energy_above_hull_meV_per_atom": 2, "magnetic_order": "antiferromagnetic"}, "notes_on_the_results": {"notes": ["They are fitted to E = −Σ J e·e over pairs of unit vectors, so a positive J favours parallel spins. There are 6 couplings, out to 8.0 Å, which take in those of longer bonds. The fit misses the energies by 0.08 meV per spin, where those energies span 58 meV per spin.", "All of one atom's couplings add up to: V1 +56.1, V2 +56.9 meV. In such a sum each counts as positive where it favours this order. In the model, parallel spins lie 58 meV per spin above this order, with the structure held.", "This order isn't quite stable in the model, but cooling it in UppASD finds nothing that is lower by a thousandth of its energy.", "In a classical Monte Carlo (UppASD) it orders at 35 K, against 220 K in mean field. Its couplings of over a twentieth of the strongest join the spins only into chains. The Monte Carlo's figure then rests on what little holds the order together, and on the shape of the sample that was simulated, so it isn't given as a value. Whether and where the real crystal orders would also depend on quantum fluctuations and on the anisotropy, which is left out.", "Since this order isn't stable in the model, it has no magnons.", "The remaining notes are on the crystal's structure and ground state.", "In its magnetic order, a distortion shifts atoms by up to 0.02 Å, which is averaged out in the structure that is given."]}, "run_times": {"this_property": ["r²SCAN+U+rVV10 single point, 11 runs (spin-polarised): from 21 s (30 atoms, 16 k-points) to 67 s (60 atoms, 2×2×2 k-mesh) on 16 vCPUs, summing to 5.8 min.", "UppASD, classical Heisenberg Monte Carlo temperature scan with the model's ground state (6 spins and 30 couplings per cell, supercells of some thousands of spins): 30 s on 16 vCPUs (AMD EPYC).", "Together these used 1.7 vCPU-hours."]}}